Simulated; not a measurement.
{"material": "amorphous Co₇₀B₂₅Ga₅", "nominal_atomic_percent": {"B": 25.0, "Co": 70.0, "Ga": 5.0}, "how_its_cells_were_made": "The learned potential PET-OMat-S 1.0 cooled 4 melts of about 100 atoms (starting temperature 2400 to 2700 K) at 66 to 73 K/ps, with its pressure corrected to DFT's, to 45% of their starting temperature, and then to 300 K in a few ps. VASP, in r²SCAN at one k-point, with collinear spin from a ferromagnetic start, then relaxed each glass's atoms and volume at 0 K. So fast a quench leaves more disorder than a real glass has, and the composition may really crystallise or unmix.", "cell": "Number 2 of 4. One cell's values scatter about the glass's.", "atoms_in_the_cell": {"B": 25, "Co": 70, "Ga": 5}, "structure": {"method": "A learned potential's quench, relaxed in r²SCAN by VASP.", "cubic_cell_side_angstrom": 9.866, "positions_angstrom": {"B": [[8.23, 9.82, 0.99], [2.49, 8.93, 3.43], [8.28, 6.4, 5.22], [1.57, 1.89, 2.26], [5.29, 8.67, 0.81], [0.35, 0.96, 4.98], [1.29, 6.01, 6.91], [6.32, 3.52, 9.77], [7.51, 6.14, 1.38], [5.83, 4.78, 4.69], [7.17, 9.65, 5.87], [3.74, 1.97, 5.15], [1.92, 9.14, 6.9], [4.6, 7.89, 5.63], [8.25, 8.93, 7.13], [3.97, 1.77, 6.86], [6.92, 2.74, 6.54], [5.11, 5.79, 3.3], [1.91, 6.39, 1.04], [8.97, 4.38, 2.66], [2.37, 3.53, 1.88], [3.06, 3.55, 6.02], [7.22, 8.24, 8.5], [2.27, 6.13, 4.18], [4.63, 0.34, 7.8]], "Co": [[1.01, 4.93, 3.08], [9.6, 4.45, 9.16], [3.84, 7.46, 3.83], [2.12, 2.07, 0.14], [1.62, 6.64, 8.86], [2.07, 9.8, 1.64], [9.28, 5.35, 7.05], [7.33, 5.71, 9.09], [3.73, 5.85, 9.6], [3.88, 5.31, 4.97], [8.19, 1.05, 4.76], [5.03, 3.54, 6.2], [3.37, 7.86, 0.91], [2.38, 0.97, 3.89], [4.84, 3.76, 3.23], [1.49, 7.36, 2.77], [0.1, 0.94, 0.87], [0.34, 7.84, 7.03], [5.59, 2.16, 8.36], [2.68, 7.26, 6.08], [7.91, 4.13, 0.95], [0.29, 2.63, 3.87], [4.0, 0.39, 0.1], [3.28, 5.46, 2.31], [9.17, 2.84, 6.26], [0.46, 6.64, 4.99], [7.06, 3.11, 4.54], [6.35, 0.23, 1.7], [9.83, 1.97, 8.61], [7.73, 3.48, 8.25], [6.05, 2.62, 1.63], [5.67, 5.22, 1.09], [4.25, 9.42, 2.57], [1.91, 4.51, 0.18], [3.56, 8.31, 8.13], [8.79, 6.7, 3.13], [5.72, 1.21, 5.98], [1.4, 4.53, 5.5], [8.79, 9.49, 8.97], [8.64, 8.45, 5.18], [1.79, 1.95, 6.0], [0.28, 3.26, 1.39], [3.62, 9.68, 5.84], [9.77, 5.88, 1.15], [0.08, 0.37, 6.85], [5.82, 8.78, 6.97], [7.69, 1.72, 0.0], [6.18, 9.8, 9.17], [5.35, 4.63, 8.39], [5.11, 6.38, 6.88], [7.68, 1.09, 7.44], [5.86, 9.06, 4.43], [4.15, 3.55, 0.52], [7.42, 8.01, 0.63], [5.49, 7.25, 9.14], [1.23, 8.93, 5.02], [8.97, 4.61, 4.63], [3.38, 3.14, 8.27], [5.86, 7.38, 2.32], [7.05, 5.1, 3.09], [3.67, 1.85, 2.03], [3.13, 5.24, 7.36], [1.24, 3.68, 7.68], [9.83, 8.37, 1.23], [7.08, 4.83, 6.29], [6.28, 6.8, 4.81], [2.69, 3.32, 3.91], [0.15, 0.06, 3.17], [2.58, 0.84, 7.97], [7.56, 7.04, 6.98]], "Ga": [[5.48, 1.43, 3.67], [8.24, 1.97, 2.45], [7.84, 8.87, 3.02], [9.19, 7.09, 9.02], [1.39, 9.14, 9.24]]}}, "density": {"method": "The volume that VASP's r²SCAN gave after the learned potential's quench.", "known_error": "Against 31 measured amorphous metals it was 3% high on average, and its root-mean-square error in a change was 9%.", "g_per_cm3": 8.2}}